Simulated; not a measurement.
{"formula": "Fe5Pt3", "space_group": "C2/m", "property": "magnetic ground state among collinear orders", "method": {"name": "r²SCAN", "program": "dft", "known_error": "On metals of V to Ni other than oxides and halides in our tests, it told rightly whether a magnet has a net moment or is an antiferromagnet in 82 of 96, made strong magnets' net moments 14% too large on average, and gave moments to 13 of 22 that have no magnetic order. Its competing phases and elements may have used any of our builds. Put on one zero, their energies agreed within 0.13 meV per atom in nine of ten, but about one magnetic run in fifty ended in another state."}, "notes": ["The moments are spins alone, and a site's is that within a sphere whose radius is about 0.4 of its atom's shortest bond.", "A label such as Fe1 counts that element's sites, in the structure's order.", "The values with spin–orbit coupling rest on a further run, with no atom moved and the spins started along c. All the others leave it out.", "Moments that are too large can reverse the polarisation's sign, as they do in iron.", "r²SCAN puts the magnetic metals Cr, Fe and Co too low in energy beside many of their compounds, so one that has been made can seem unstable, most of all where that element is among its competing phases.", "In our tests r²SCAN made most magnetic metals' net moments too large, a few by over half. A weak moment can be several times too large, and even a large one may not be real."], "caution": "Some of these results are doubtful; see the notes after them.", "structure": {"cell": {"a": 9.146, "b": 5.444, "c": 4.584, "beta": 108.21}, "sites": [["Fe", "2a", 0, 0, 0], ["Fe", "4e", 0.25, 0.25, 0], ["Fe", "4h", 0, 0.2505, 0.5], ["Pt", "2b", 0, 0.5, 0], ["Pt", "4i", 0.2455, 0, 0.4942]], "relaxed_in": "r²SCAN", "starting_structure": "a calculated one from the Alexandria database"}, "values": {"magnetic_order": "ferromagnetic", "kind_of_order_is_decided_in_this_method": true, "net_moment_μB_per_formula_unit": 16.47, "magnetisation_T": 1.77, "site_moments_μB": {"Fe1": 3.1, "Fe2": 3.19, "Fe3": 3.2, "Pt1": 0.42, "Pt2": 0.4}, "spin_polarisation_at_fermi_level_percent": -69, "with_spin_orbit": {"sizes_of_spin_moments_μB": {"Fe": 3.17, "Pt": 0.4}, "net_spin_moment_μB_per_formula_unit": 16.42}, "without_it_on_the_same_k_points": {"sizes_of_spin_moments_μB": {"Fe": 3.17, "Pt": 0.41}, "net_spin_moment_μB_per_formula_unit": 16.47}, "list_of_orders": [{"order": "parallel spins", "energy_meV_per_magnetic_atom": 0}, {"order": "spins opposed in half of the Fe1–Fe2 pairs at 2.66 Å, half of the Fe1–Fe3 pairs at 2.67 Å and none of the Fe2–Fe3 pairs at 2.68 Å", "energy_meV_per_magnetic_atom": 106}, {"order": "spins opposed in half of the Fe1–Fe2 pairs at 2.66 Å, half of the Fe1–Fe3 pairs at 2.67 Å and all of the Fe2–Fe3 pairs at 2.68 Å", "energy_meV_per_magnetic_atom": 125}, {"order": "spins opposed in all of the Fe1–Fe2 pairs at 2.66 Å, all of the Fe1–Fe3 pairs at 2.67 Å and none of the Fe2–Fe3 pairs at 2.68 Å", "energy_meV_per_magnetic_atom": 160}]}, "ground_state": {"method": "r²SCAN", "program": "dft", "energy_above_hull_meV_per_atom": 41}, "notes_on_the_results": {"notes": ["By their coarse meshes of k-points, the list's energies can be several meV off.", "The polarisation is averaged over about 0.1 eV, and is negative since it favours the minority spin.", "Another structure of this formula, one from Alexandria in space group Cmmm, lies 9 meV per atom below the crystal.", "This is the lowest state found from 16 collinear starts. The list's distances and energies, per Fe, are from rougher runs with fewer k-points, on the structure relaxed from parallel spins. With the two compared states relaxed and with the full k-points, the best other state (spins opposed in half of the Fe1–Fe2 pairs at 2.66 Å, half of Fe1–Fe3 at 2.67 Å and all of Fe2–Fe3 at 2.68 Å) lies 93 meV per Fe higher. The list leaves out further states, from +112 up.", "The best other state, which lay at +125 meV per Fe in the rougher runs, has relaxed into a structure that differs from the ground state's by a strain of up to 2.8% and shifts of up to 0.10 Å. A start with parallel spins that is relaxed from there reaches no clearly lower form."]}}